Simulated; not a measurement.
{"formula": "ScRh6In5", "space_group": "Cmmm", "property": "Bader charges", "method": {"name": "r²SCAN, with Bader's analysis of the density", "program": "our DFT code", "known_error": "In our tests on over 100 crystals, our DFT code's and VASP's mean charges of an element differed by 0.01 e in the median, and by about 0.3 e at most, in perchlorates, where our DFT code's match a calculation with all the electrons."}, "notes": ["Sites are numbered by element in the order of the structure's list, and are given only where an element's atoms differ by 0.05 e or more.", "A Bader charge is not an oxidation state: in a salt it's usually smaller, and in an alloy it also counts how the atoms share the space.", "Our own script averages the atoms' charges, and gives any maximum of the density on a bond between two like atoms of a non-metal or metalloid to those atoms.", "Electrons between the atoms, as in an electride, count as an atom's unless the density has a maximum there."], "structure": {"cell": {"a": 4.475, "b": 13.435, "c": 6.551}, "sites": [["Sc", "2a", 0, 0, 0], ["Rh", "4l", 0, 0.5, 0.252], ["Rh", "8n", 0, 0.1669, 0.2499], ["In", "2d", 0, 0, 0.5], ["In", "4i", 0, 0.3353, 0], ["In", "4j", 0, 0.3336, 0.5]], "relaxed_in": "r²SCAN", "starting_structure": "a calculated one from the Alexandria database"}, "values": {"mean_charges_e": {"Sc": 1.61, "Rh": -0.79, "In": 0.63}, "charges_of_unlike_sites_e": {"Rh1": -0.84, "Rh2": -0.76, "In1": 0.62, "In2": 0.59, "In3": 0.67}, "mean_basin_volumes_Å3": {"Sc": 9.9, "Rh": 18.6, "In": 15.1}}, "ground_state": {"method": "r²SCAN", "program": "our DFT code", "energy_above_hull_meV_per_atom": 0, "magnetic_order": "none"}, "run_times": {"this_property": ["Our DFT code, r²SCAN single point with Bader charges (12 atoms, 432 k-points): 45 s on 4 vCPUs (AMD EPYC)."]}}